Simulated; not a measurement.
{"formula": "CaMoRuP2", "space_group": "I-4m2", "property": "Bader charges", "method": {"name": "r²SCAN, with Bader's analysis of the density", "program": "our DFT code", "known_error": "In our tests on over 100 crystals, our DFT code's and VASP's mean charges of an element differed by 0.01 e in the median, and by about 0.3 e at most, in perchlorates, where our DFT code's match a calculation with all the electrons."}, "notes": ["A Bader charge is not an oxidation state: in a salt it's usually smaller, and in an alloy it also counts how the atoms share the space.", "Our own script averages the atoms' charges, and gives any maximum of the density on a bond between two like atoms of a non-metal or metalloid to those atoms.", "Electrons between the atoms, as in an electride, count as an atom's unless the density has a maximum there."], "structure": {"cell": {"a": 4.154, "c": 9.721}, "sites": [["Ca", "2a", 0, 0, 0], ["Mo", "2c", 0, 0.5, 0.25], ["Ru", "2d", 0, 0.5, 0.75], ["P", "4e", 0, 0, 0.3666]], "relaxed_in": "r²SCAN", "starting_structure": "a calculated one from the Alexandria database"}, "values": {"mean_charges_e": {"Ca": 1.4, "Mo": 0.52, "Ru": -0.36, "P": -0.78}, "mean_basin_volumes_Å3": {"Ca": 13.0, "Mo": 16.2, "Ru": 18.1, "P": 18.3}}, "ground_state": {"method": "r²SCAN", "program": "our DFT code", "energy_above_hull_meV_per_atom": 113, "magnetic_order": "none"}, "run_times": {"this_property": ["Our DFT code, r²SCAN single point with Bader charges (5 atoms, 1,125 k-points): 14 s on 4 vCPUs (AMD EPYC)."]}}